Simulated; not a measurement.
{"material": "amorphous Si₄₇Al₂₉Li₁₇Ba₇ oxide", "nominal_atomic_percent": {"Al": 11.46, "Ba": 2.77, "Li": 6.72, "O": 60.47, "Si": 18.58}, "how_its_cells_were_made": "The learned potential PET-MAD-S 1.6 cooled 6 melts of about 100 atoms (starting temperature 4000 to 4500 K) at 110 to 120 K/ps, with its pressure corrected to DFT's, to 45% of their starting temperature, and then to 300 K in a few ps. VASP, in r²SCAN+rVV10 without spin, then relaxed each glass's atoms and volume at 0 K. Springs kept the hot anions from pairing. So fast a quench leaves more disorder than a real glass has, and the composition may really crystallise or unmix.", "cell": "Number 2 of 6. One cell's values scatter about the glass's.", "atoms_in_the_cell": {"Al": 12, "Ba": 3, "Li": 6, "O": 60, "Si": 18}, "structure": {"method": "A learned potential's quench, last relaxed in r²SCAN+rVV10 by our DFT code.", "cubic_cell_side_angstrom": 11.132, "positions_angstrom": {"Al": [[3.89, 7.86, 9.56], [10.28, 10.56, 3.18], [3.94, 8.66, 1.04], [6.34, 0.29, 8.63], [0.99, 8.83, 8.91], [6.41, 3.09, 3.24], [3.53, 9.29, 3.8], [8.91, 1.35, 8.74], [1.36, 10.36, 0.6], [11.12, 6.08, 5.66], [6.87, 4.73, 5.75], [10.41, 0.85, 0.46]], "Ba": [[3.79, 2.49, 6.02], [4.43, 6.48, 4.51], [8.54, 6.9, 8.34]], "Li": [[10.99, 7.67, 10.86], [8.93, 10.04, 9.48], [9.35, 4.4, 4.01], [7.6, 9.78, 6.61], [3.82, 0.58, 1.77], [0.72, 6.0, 8.49]], "O": [[2.98, 10.13, 1.12], [3.3, 4.96, 0.73], [5.59, 10.02, 7.68], [2.79, 2.36, 9.78], [6.46, 9.97, 3.88], [8.07, 8.0, 3.27], [7.63, 3.54, 0.28], [10.7, 9.06, 3.91], [4.4, 8.26, 2.65], [9.71, 4.76, 1.02], [6.76, 9.33, 1.31], [1.5, 2.58, 4.32], [8.65, 10.55, 2.64], [9.86, 2.64, 8.02], [7.38, 2.13, 9.19], [9.74, 2.18, 1.32], [3.05, 2.43, 1.29], [0.88, 3.55, 0.19], [1.12, 1.0, 0.06], [3.07, 4.28, 3.24], [4.26, 3.95, 8.34], [0.43, 4.34, 2.7], [0.61, 7.65, 5.96], [8.29, 4.23, 6.56], [11.07, 10.76, 1.61], [4.89, 6.58, 9.02], [7.13, 6.04, 4.63], [10.67, 5.11, 7.11], [6.66, 4.69, 9.22], [8.01, 0.04, 7.94], [9.65, 0.55, 10.1], [8.24, 8.05, 6.01], [9.7, 6.2, 4.62], [3.07, 7.43, 0.07], [1.39, 5.18, 5.0], [4.93, 1.45, 8.35], [5.26, 2.91, 10.54], [5.92, 3.59, 4.85], [1.44, 10.12, 5.37], [10.63, 0.79, 4.21], [6.05, 1.4, 3.19], [5.71, 5.45, 6.84], [3.15, 11.08, 6.97], [2.15, 5.62, 9.52], [0.65, 10.27, 7.94], [2.11, 8.26, 3.83], [5.31, 0.38, 5.61], [7.73, 8.67, 10.01], [0.87, 6.09, 0.71], [2.69, 8.54, 8.59], [10.9, 7.54, 8.95], [8.08, 3.57, 2.84], [4.0, 10.97, 3.48], [10.35, 3.1, 5.44], [0.77, 9.26, 10.61], [5.03, 8.74, 10.71], [5.31, 3.84, 2.1], [6.36, 10.93, 10.31], [4.21, 9.09, 5.47], [1.0, 1.3, 6.43]], "Si": [[6.79, 3.3, 10.1], [1.55, 4.13, 3.82], [5.33, 5.22, 8.38], [2.34, 5.97, 11.01], [9.79, 3.73, 6.87], [4.3, 2.59, 9.28], [0.87, 8.71, 4.78], [8.33, 7.17, 4.66], [6.57, 9.42, 10.82], [4.52, 10.29, 6.52], [8.78, 3.44, 1.38], [1.96, 2.37, 0.02], [0.23, 1.84, 5.09], [3.77, 3.86, 1.79], [0.18, 4.68, 1.13], [5.53, 0.14, 4.0], [7.52, 9.44, 2.74], [1.52, 10.9, 6.78]]}}, "density": {"method": "The volume that VASP's r²SCAN+rVV10 gave after the learned potential's quench.", "known_error": "It was 4% from the measured density (root mean square) in 45 oxide glasses and dense films.", "g_per_cm3": 2.7}, "thermal_conductivity": {"method": "Calculated by the harmonic theory of Allen and Feldman, in r²SCAN+rVV10 without spin, by our plane-wave PAW DFT code. That relaxed the cell's atoms again at its volume, to 0.003 eV/Å, and found its force constants by perturbation theory, at 500 eV and Γ. They were interpolated to 4×4×4 wavevectors, with the long-ranged forces of the Born charges. A mode's diffusivity sums its couplings to the others by the heat flux, and we gave that sum's delta function a Gaussian's standard deviation of 1.4 meV, which is four spacings of the lower half of the modes. The modes have Bose–Einstein statistics, and the structure is frozen at every temperature. Anharmonicity, the long free paths of sound waves, any electrons' heat and a film's interfaces are left out.", "known_error": "It usually reads low, and it failed its check on films. For about 55 bulk oxide glasses at room temperature, it gave a median 0.8 of the measured value, and 0.65 to 1.1 for eight in ten. About a quarter of those were measured as diffusivities, which we multiplied by our own heat capacities. For 19 oxide and nitride films the median was 0.8 too, but that range was 0.5 to 1.6, and it predicted the changes between one laboratory's films no better than assuming none. In–Zn and In–Ga–Zn oxides read 0.45 to 0.75, and no oxide of Hf or Zr could be checked. Other temperatures are nearly unchecked, and the cold values can be much lower still, as Si₃N₄'s was at 100 K.", "at_300_k_w_per_m_k": 0.864, "along_x_y_and_z_at_300_k_w_per_m_k": [0.908, 0.85, 0.834], "by_temperature_w_per_m_k": {"100 K": 0.414, "150 K": 0.59, "200 K": 0.712, "250 K": 0.8, "300 K": 0.864, "400 K": 0.949, "500 K": 1.0, "600 K": 1.03}}, "dielectric_response": {"method": "Perturbation theory in r²SCAN+rVV10 by our DFT code, on a shifted 2×2×2 mesh, with the ions' part from the harmonic modes at Γ. One soft mode can dominate that part in a cell.", "known_error": "These weren't themselves checked against measurements. In 356 oxide cells both constants were a median 2% above those of a method in VASP, whose static constant erred by about 25% against measured oxides. That one was 1.6 to 1.8 times too high for five of nine films with much La or Zr, and only 0.4 to 0.6 of the four highest measured constants, those of Nb₂O₅, SrTa₂O₆, LaLuO₃ and a bismuth borate.", "electronic_dielectric_constant": 2.39, "static_dielectric_constant": 6.6, "mean_born_charges_e": {"Al": 2.61, "Ba": 2.58, "Li": 1.04, "O": -1.69, "Si": 3.12}}, "run_times": ["r²SCAN+rVV10 relaxation, perturbation theory with a field and Allen–Feldman sums in our DFT code (99 atoms): 355 s on 16 vCPUs (AMD EPYC)."]}